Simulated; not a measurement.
{"formula": "AgMgGaF6", "space_group": "P-31c", "property": "doping limits", "method": {"name": "r²SCAN supercells of the charged native defects, at one k-point, corrected for their size, and set against HSE06's band edges", "program": "VASP 6.6.1, with our DFT code for the band edges and the permittivity, and pydefect 0.10.1 for the correction", "known_error": "Where two crystals' limits differed by 0.75 eV or more, the one with the lower value had reached the higher measured carrier density in 26 of 26 p-type pairs, mostly against three oxides, and 36 of 47 n-type ones, and in wide gaps the limits can be too hopeful by 0.7 eV or more."}, "notes": ["A limit is the Fermi level at which the first of these native defects costs nothing, and says nothing of whether a dopant dissolves or is shallow. The growth may be as rich in F as the element is at 0 K, and isn't limited by the hot gas.", "The remaining notes are on the crystal's structure and ground state.", "r²SCAN puts Cu's and Ag's filled d levels too high, so such a compound's gap is typically 1 to 2 eV too narrow, and can close."], "caution": "Some of these results are doubtful; see the notes after them.", "structure": {"cell": {"a": 5.202, "c": 10.284}, "sites": [["Ag", "2b", 0, 0, 0], ["Mg", "2c", "1/3", "2/3", 0.25], ["Ga", "2d", "2/3", "1/3", 0.25], ["F", "12i", 0.0132, 0.3806, 0.6482]], "relaxed_in": "r²SCAN", "starting_structure": "a calculated one from the Alexandria database"}, "values": {"host_band_gap_eV": 4.56, "p_type_limit_above_valence_band_eV": null, "n_type_limit_below_conduction_band_eV": 1.99, "growth_for_these_limits": "the best for each doping", "are_only_lower_bounds": true}, "ground_state": {"method": "r²SCAN", "program": "our DFT code", "energy_above_hull_meV_per_atom": 28, "magnetic_order": "none"}, "notes_on_the_results": {"notes": ["The limits are from vacancies of Ag, Mg, Ga and F; the vacancy of a whole GaF₆ ion; interstitial Ag, Mg, Ga and F; the antisites F on Ag, F on Mg, F on Ga, Ag on F, Mg on F, Mg on Ag, Ga on F, Ga on Ag, Ga on Mg, Ag on Mg, Ag on Ga and Mg on Ga. Net charges are in brackets, with any spin. With its electrons paired, each is taken at its usual charges, or, if it has none, at growing charges of both signs, up to one that is too great for it, and beyond 4 only as far as its ions' full charges lead. Unpaired electrons are tried where one of those states has a level for them. A listed state needn't be the defect's stable one anywhere in the gap, and at a high charge may include carriers that the host traps beside it. No molecular ion was calculated as an interstitial. The supercell has 72 atoms, and its images lie 10.3 Å apart. There, at one mean-value k-point, away from Γ, VASP relaxed 100 defect structures with PBEsol, and then, with r²SCAN, each defect's best at each charge that it held. A relaxation stops, often at its first step in the second functional, once it is predicted to gain under 4 meV more in the first or 8 meV in the second, and that gain is counted. One that runs out of steps may have up to 50 meV left. The size correction (after Kumagai and Oba) uses a static permittivity of 5.6.", "Aligned by the mean electrostatic potential, HSE06's valence-band top lies 1.13 eV below r²SCAN's, and its conduction-band bottom 0.55 eV above r²SCAN's, whose gap is 2.88 eV with the supercell's settings. The chemical potentials are bounded by the crystal's competing phases, calculated in our DFT code with r²SCAN at 0 K. Any lower form of its own formula is ignored. These energies put the crystal 28 meV per atom above its competing phases of other formulas, which is within the functional's error, so it is taken as level with them, which narrows the chemical potentials' range or fixes them.", "p-type limit: not settled, since a calculation gave no energy for interstitial F (+) and Ga on Ag (2+), which might pin first. The structures that did settle put it at −0.17 eV or more, counted from the valence-band top into the gap. Only with the Fermi level at that value would Ga on Mg (+) cost nothing. This is with chemical potentials, counted from the elements at 0 K, of −1.02 eV for Ag, −8.54 eV for Mg, −7.17 eV for Ga and −1.48 eV for F, in equilibrium with solid GaF₃ from the Materials Project, solid MgF₂ from the Materials Project, solid Ag₂MgGaF₇ (structure by analogy) and solid AgF₂ from the Materials Project. The limit depends on how stable solid Ag₂MgGaF₇ really is, for which only a predicted structure was used.", "In that growth, with the Fermi level at the valence-band top, the formation energies, in the order in which the donors would pin it, are 0.17 eV for Ga on Mg (+), 0.50 eV for interstitial Ag (+), 0.69 eV for Mg on Ag (+), 1.67 eV for interstitial Mg (2+), 2.17 eV for Ag on F (2+), 1.09 eV for the F vacancy (+), 4.13 eV for interstitial Ga (3+), 4.22 eV for Mg on F (3+), 5.95 eV for the GaF₆ vacancy (3+), 4.73 eV for F on Ga (2+), 5.52 eV for interstitial Ga (2+, spin 1/2), 6.13 eV for Mg on F (2+, spin 1/2), 6.95 eV for Ga on F (2+), 3.65 eV for Ag on F (+, spin 1/2), 8.21 eV for the GaF₆ vacancy (2+, spin 1/2), 5.58 eV for interstitial Mg (+, spin 1/2), 6.01 eV for interstitial Ga (+), 6.68 eV for Mg on F (+) and 9.36 eV for Ga on F (+, spin 1/2). Ga on Mg (+) has 6 F at 1.92 Å, where Mg had 6 F at 1.99 Å.", "n-type limit: 1.99 eV, counted from the conduction-band bottom into the gap. With the Fermi level there, Mg on Ga (−) costs nothing. This is with chemical potentials, counted from the elements at 0 K, of −0.04 eV for Ag, −6.57 eV for Mg, −4.21 eV for Ga and −2.47 eV for F, in equilibrium with solid GaF₃ from the Materials Project, solid MgF₂ from the Materials Project, solid Ag₂MgGaF₇ (structure by analogy) and solid Ag₂F from the Materials Project. The limit depends on how stable solid Ag₂MgGaF₇ really is, for which only a predicted structure was used.", "In that growth, with the Fermi level at the conduction-band bottom, the formation energies, in the order in which the acceptors would pin it, are −1.99 eV for Mg on Ga (−), −1.86 eV for the Ag vacancy (−), −2.70 eV for the Mg vacancy (2−), −1.27 eV for Ag on Mg (−), −2.32 eV for F on Ag (2−), −3.12 eV for F on Mg (3−), −1.00 eV for interstitial F (−), −1.68 eV for Ag on Ga (2−), −1.16 eV for F on Mg (2−, spin 1/2), −1.54 eV for the Ga vacancy (3−), −1.14 eV for F on Ga (3−, spin 1/2), −0.35 eV for Ag on Ga (−, spin 1/2), −0.30 eV for the Mg vacancy (−, spin 1/2), −0.17 eV for the Ga vacancy (2−, spin 1/2), 0.53 eV for F on Ga (2−, spin 1), 1.23 eV for the F vacancy (−), 1.84 eV for F on Mg (−), 2.81 eV for Ga on Mg (−), 3.19 eV for F on Ga (−, spin 1/2), 7.84 eV for Ga on F (2−), 7.87 eV for Ga on F (−, spin 1/2) and 10.84 eV for Mg on F (−). For F on Ga (4−) there is only a rough estimate from PBEsol, by which it would pin the Fermi level later. Mg on Ga (−) has 6 F at 1.97 Å, where Ga had 6 F at 1.90 Å.", "HSE06 often falls short in a gap this wide. DD-RSH-CAM, a hybrid whose exact exchange follows the crystal's screening in r²SCAN, puts the band edges 8.6 eV apart, by our DFT code and without spin–orbit coupling. With its edges in place of HSE06's, the same defects would give an n-type limit of 3.16 eV. That can't be trusted across so large a difference, but the limits from HSE06 are probably too hopeful.", "F on Ag (4+), F on Mg (+), F on Ga (4+), F on Ga (+), F on Ga (3+), Ag on F (4+), Ag on F (3+), Ga on F (4+) and Ga on F (3+) are left out, since each doesn't hold that charge here, and takes electrons from the valence band or from distant atoms. F on Ag (4−), F on Ag (3−), Ag on F (2−), Ag on F (−), Mg on F (3−), Mg on F (2−) and Ga on F (4−) are left out, since each doesn't hold that charge here, and gives electrons to the conduction band or to distant atoms. F on Ag (2+) and F on Ag (3+) are left out, since each gave no energy, so a limit may in truth lie deeper in the gap. Whether a defect holds a charge was tested only in PBEsol or r²SCAN, so a state that is left out might be held with the Fermi level between r²SCAN's band edge and HSE06's. One of the runs for each of F on Ga (4+), Ag on F (4+) and Ga on F (4+) gave no usable energy, so a cheaper form may have been missed. A hole or an electron in a wide orbital that is made of a band's own states is taken to move with that band's edge from r²SCAN to HSE06. The formation energies above include that change, which is 0.55 eV for interstitial Mg (+, spin 1/2) and 1.09 eV for Mg on F (−)."]}, "run_times": {"this_property": ["Our DFT code, r²SCAN single point, 2 runs (18 atoms): 8 s (48 k-points) and 14 s (196 k-points) on 4 vCPUs (AMD EPYC).", "Our DFT code, HSE06 single point with band energies (18 atoms, 48 k-points, bands at 2 k-points): 78 s on 16 vCPUs (Intel Xeon).", "Our DFT code, r²SCAN single point with band energies (18 atoms, 108 k-points, bands at 4 k-points): 12 s on 4 vCPUs (AMD EPYC).", "Our DFT code, r²SCAN DFPT Γ-point phonons, permittivity and Born charges with their ground state (18 atoms, 75 k-points, further k-points of its own for the field's response): 42 s on 16 vCPUs (AMD EPYC).", "pydefect, finite-size charge corrections, 134 runs: 1 to 4 s each on 4 vCPUs, summing to 5.0 min.", "Our DFT code, r²SCAN DFPT permittivity and Born charges with their ground state (18 atoms, 75 k-points, further k-points of its own for the field's response): 21 s on 16 vCPUs (AMD EPYC).", "Our DFT code, RPA@r²SCAN dielectric matrix at one q-point with its ground state (18 atoms, 4 k-points, 1,006 empty bands, 150 eV screening cutoff): 30 s on 16 vCPUs (Intel Xeon).", "Our DFT code, DD-RSH-CAM single point (18 atoms, 48 k-points): 64 s on 16 vCPUs (Intel Xeon).", "Our DFT code, DD-RSH-CAM's screened stand-in single point with band energies (18 atoms, 48 k-points, bands at 2 k-points): 41 s on 16 vCPUs (AMD EPYC).", "Its runs, timed or not, include those on the perfect crystal, and any on an element, but not those behind its hull of competing phases."]}}